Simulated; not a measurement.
{"formula": "Rb3Mn2PaO8", "space_group": "C2", "property": "electric field gradients and quadrupole couplings", "method": {"name": "r²SCAN+U (U = 1.7 eV on Mn)", "program": "dft", "known_error": "In our tests on 74 crystals, none a known magnet or with a U, 83 quadrupole couplings lay typically 10% from the measured ones, but small ones can be far off, and in four salts with nearly degenerate d orbitals Fe's Mössbauer splittings were mostly 1.6 to 3 times too large."}, "notes": ["The gradients are for atoms at rest. Vzz is the tensor's principal value of largest size. A coupling is the size of eQVzz/h, for the isotope's tabulated quadrupole moment Q (Stone, IAEA, INDC(NDS)-0833, 2021). A site's number counts its element's sites in the structure's order.", "Spin–orbit coupling is left out, which can move the gradients at and beside Pa. In our tests it moved some heavy elements' by next to nothing, and Bi's in Bi₂Se₃ by over half.", "The gradients are those of the magnetic state, whose order, uneven filling of the orbitals or slight distortion can give a site a gradient or an asymmetry that the structure's symmetry forbids. Where it makes a site's atoms differ, the largest is given. An NQR line leaves out the hyperfine field of that order, which would split it.", "The remaining notes are on the crystal's structure and ground state.", "Few compounds of Pa have been made, so a missing competing phase is likelier than usual.", "In our tests on oxides, the gap in r²SCAN with a U missed measured ones by 0.5 eV on average, and was about as often too wide as too narrow.", "r²SCAN+U can choose the wrong magnetic order, or give one to a crystal that really has none.", "With a U, an order of the d orbitals can distort a crystal far more than it really does."], "caution": "Some of these results are doubtful; see the notes after them.", "values": {"sites": {"Rb1": {"Vzz_1e21_V_per_m2": -1.5, "asymmetry": 0.95, "isotope": "87Rb", "quadrupole_coupling_size_MHz": 4.84, "highest_NQR_line_MHz": 2.76}, "Rb2": {"Vzz_1e21_V_per_m2": 1.2, "asymmetry": 0.29, "isotope": "87Rb", "quadrupole_coupling_size_MHz": 3.88, "highest_NQR_line_MHz": 1.97}, "Mn": {"Vzz_1e21_V_per_m2": 4.32, "asymmetry": 0.7, "Vzz_axis": "at 15° to its shortest bond (to O)", "isotope": "55Mn", "quadrupole_coupling_size_MHz": 34.5, "highest_NQR_line_MHz": 9.59}, "Pa": {"Vzz_1e21_V_per_m2": null}, "O1": {"Vzz_1e21_V_per_m2": 5.0, "asymmetry": 0.17, "isotope": "17O", "quadrupole_coupling_size_MHz": 3.1, "highest_NQR_line_MHz": 0.923}, "O2": {"Vzz_1e21_V_per_m2": 4.72, "asymmetry": 0.55, "isotope": "17O", "quadrupole_coupling_size_MHz": 2.92, "highest_NQR_line_MHz": 0.832}, "O3": {"Vzz_1e21_V_per_m2": -8.98, "asymmetry": 0.3, "isotope": "17O", "quadrupole_coupling_size_MHz": 5.56, "highest_NQR_line_MHz": 1.64}, "O4": {"Vzz_1e21_V_per_m2": 5.23, "asymmetry": 0.49, "isotope": "17O", "quadrupole_coupling_size_MHz": 3.24, "highest_NQR_line_MHz": 0.932}}}, "structure": {"cell": {"a": 10.337, "b": 6.048, "c": 7.894, "beta": 91.54}, "sites": [["Rb", "2a", 0, 0, 0], ["Rb", "4c", 0.165, 0.466, 0.292], ["Mn", "4c", 0.1686, 0.4579, 0.746], ["Pa", "2b", 0, 0.9625, 0.5], ["O", "4c", 0.0825, 0.2071, 0.6616], ["O", "4c", 0.0909, 0.7066, 0.6605], ["O", "4c", 0.1606, 0.3949, 0.9493], ["O", "4c", 0.1733, 0.9722, 0.3439]], "relaxed_in": "r²SCAN+U (U = 1.7 eV on Mn)", "starting_structure": "a calculated one from the Alexandria database"}, "ground_state": {"method": "r²SCAN+U", "program": "dft", "energy_above_hull_meV_per_atom": 157, "magnetic_order": "ferromagnetic", "kind_of_order_is_decided_in_this_method": false}, "notes_on_the_results": {"notes": ["In 10²¹ V/m², Vzz comes out as +8.93 (asymmetry 0.35) at Pa. That isn't given as a value, since the f shell may be partly filled, and this calculation can't be relied on for which of its orbitals are filled.", "By Löwdin's projections, Mn's d orbitals hold 5.10 electrons, and dxy + dx²−y² − (dxz + dyz)/2 − dz² is +0.30, with z along the axis of Vzz. These counts move charge from anions to cations, so they compare only between sites with like neighbours, and to about 0.03 electron. A positive imbalance makes Vzz more positive, but uneven p orbitals, which aren't counted, often outweigh it.", "Where the asymmetry is near 1, Vzz's sign and axis say little.", "The remaining notes are on the crystal's structure and ground state.", "The crystal's relaxation began in space group P-3m1 with 14 atoms in the primitive cell, and didn't keep that symmetry.", "The magnetic order is undecided, since the lowest states are too close to rank with confidence.", "The electrons with a U may settle in several states, and this is the lowest that a search found in this cell."]}, "run_times": {"this_property": ["r²SCAN+U single point with electric field gradients (14 atoms, 196 k-points, spin-polarised): 63 s on 16 vCPUs (Intel Xeon).", "r²SCAN+U single point (14 atoms, 196 k-points, spin-polarised): 63 s on 16 vCPUs (Intel Xeon).", "Together these used 34 vCPU-minutes."]}}